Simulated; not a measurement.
{"formula": "GdFe2", "space_group": "Fd-3m", "property": "relaxed structure and ground state", "method": {"name": "rev-vdW-DF2", "program": "VASP 6.6.1", "in_general": "The crystal is relaxed with density functional theory in VASP, a plane-wave PAW code, using rev-vdW-DF2, a nonlocal van der Waals functional, with spin. DFT starts from a learned potential's guess (PET-MAD or PET-OMat) where that lies near the starting structure, and from the starting structure too where the guess goes far. A few collinear magnetic orders are tried wherever a moment survives, and the relaxation keeps the starting symmetry unless such an order lowers it. All this is at 0 K, for perfectly ordered crystals, without zero-point energy, spin–orbit coupling or a Hubbard U. VASP gives the energies, forces and stresses, and our own optimiser moves the atoms and the cell, with the stress corrected for the finite cutoff.", "caveats": ["This functional's exchange is a GGA's, which makes a magnetic insulator's gap far too narrow, or closes it. In our test rev-vdW-DF2 gave NiCl₂ 1.0 eV, where HSE06 gave 4.2."]}, "notes": ["This functional's exchange is a GGA's, which makes a magnetic insulator's gap far too narrow, or closes it. In our test rev-vdW-DF2 gave NiCl₂ 1.0 eV, where HSE06 gave 4.2."], "structure": {"origin_choice": 2, "cell": {"a": 7.219}, "sites": [["Gd", "8a", 0.125, 0.125, 0.125], ["Fe", "16d", 0.5, 0.5, 0.5]], "relaxed_in": "rev-vdW-DF2", "starting_structure": "a calculated one from the Materials Project", "before_relaxation": {"space_group": "Fd-3m", "origin_choice": 2, "cell": {"a": 7.38}, "sites": [["Gd", "8a", 0.125, 0.125, 0.125], ["Fe", "16d", 0.5, 0.5, 0.5]]}}, "values": {"volume_Å3_per_atom": 15.68, "density_g_per_cm3": 9.5, "formation_energy_eV_per_atom": -0.094, "band_gap_eV": 0.0, "magnetic_order": "ferrimagnetic", "net_spin_moment_μB_per_formula_unit": 3.9, "largest_atomic_spin_moment_μB": 7.25}, "notes_on_the_results": {"notes": ["Relaxed GdFe₂: space group Fd-3m, 6 atoms in the primitive cell, 15.68 Å³ per atom, 9.50 g/cm³", "Neighbours: Gd has 12 Fe at 2.99 Å and 4 Gd at 3.13 Å. Fe has 6 Fe at 2.55 Å and 6 Gd at 2.99 Å [icosahedron].", "Formation energy: −0.094 eV per atom, from hcp Gd (space group P6_3/mmc, antiferromagnetic in rev-vdW-DF2, unlike the real metal) and ferromagnetic bcc Fe (space group Im-3m).", "Magnetism: ferrimagnetic, with a net moment of 3.90 μB per formula unit (μ₀M = 0.967 T). Spins are parallel out to 2.55 Å, and opposed in all of the Fe–Gd pairs at 2.99 Å and in none of the Gd–Gd pairs at 3.13 Å. The moments within atomic spheres, whose radii are about 0.4 of each atom's shortest bond and so grow with it, are Gd 7.25, Fe −1.90 μB.", "This is the lowest state found from 18 collinear starts. On the structure relaxed from parallel spins, rougher runs with fewer k-points give the states these energies in meV per Gd or Fe atom, by the share of pairs that are opposed: this order (none of Fe–Fe at 2.55 Å, none of Gd–Gd at 3.13 Å and all of Fe–Gd at 2.99 Å), −84; none of Fe–Fe at 2.55 Å, all of Gd–Gd at 3.13 Å and half of Fe–Gd at 2.99 Å, −39; parallel, 0. With the full k-points, and relaxed only where that promised a gain, this state lies 82 meV per Gd or Fe atom below parallel spins. Relaxing this order promised next to no gain, so its structure is the one to which the parallel start relaxed. The list leaves out further states, from +12.9 up.", "Band gap (rev-vdW-DF2): none, so it is a metal. The density of states at the Fermi level, averaged over about 0.1 eV, is 1.17 per eV per atom. Its spin polarisation is 3%, in favour of the majority spin."]}, "run_times": {"this_calculation": ["VASP, rev-vdW-DF2 single point, 23 runs (spin-polarised): from 41 s (6 atoms, 4×4×4 k-mesh, light settings) to 2.4 h (12 atoms, 240 k-points) on 16 vCPUs, summing to 5.4 h.", "The learned potential PET-OMat, finite-difference Hessian to precondition DFT's relaxation, 3 runs: from 7 s to 10 s (both of those: 6 atoms) on 4 vCPUs, summing to 25 s.", "VASP, rev-vdW-DF2 relaxation, 3 runs (spin-polarised): from 4.7 min (6 atoms, 6×6×6 k-mesh, 3 steps) to 47 min (12 atoms, 96 k-points, 4 steps) on 16 vCPUs (AMD EPYC), summing to 59 min.", "VASP, rev-vdW-DF2 single point with band energies (6 atoms, 8×8×8 k-mesh, bands at 68 k-points, spin-polarised): 5.7 min on 16 vCPUs (AMD EPYC).", "Together these used 104 vCPU-hours."]}}